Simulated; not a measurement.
{"formula": "Sr2Ca2SbAsO", "space_group": "I4mm", "property": "refractive index and optical absorption", "method": {"name": "r²SCAN+rVV10 by independent particles, moved to HSE06's gap, without excitons, local fields, phonons or spin–orbit coupling", "program": "dft", "known_error": "In our tests on 54 crystals with direct gaps over 1.2 eV, it missed the refractive index measured below the gap by 3% on average, while Abbe numbers were about a quarter too high, and absorption near the edge was often only half the measured."}, "notes": ["If p, d or f levels of Sb form a band edge, spin–orbit coupling mixes them, which can shrink the spread between polarisations.", "The onsets share the error of HSE06's gap. In our tests on 150 semiconductors to which it gave 1 to 4 eV, HSE06 missed the measured gap by 0.3 eV on average, and was up to about 1 eV too narrow in ionic ones.", "Coordinates of k are in the reciprocal axes of the conventional cell.", "The remaining notes are on the crystal's structure and ground state.", "The gap in r²SCAN+rVV10 is typically 20 to 30% too narrow, by our tests.", "With spin–orbit coupling a gap in r²SCAN+rVV10 is usually too narrow, so it needn't be nearer the real one than the gap without."], "caution": "Some of these results are doubtful; see the notes after them.", "values": {"refractive_index_at_long_wavelengths": 2.66, "electronic_permittivity": 7.09, "refractive_index_at_589_nm": 2.98, "refractive_index_at_589_nm_by_polarisation": {"across c": 2.99, "along c": 2.96}, "birefringence_at_long_wavelengths": 0.077, "birefringence_at_589_nm": 0.033, "abbe_number": null, "onset_of_direct_absorption_at_1_per_μm_eV": 1.63, "onset_above_band_gap_eV": 0.06, "onset_of_direct_absorption_at_10_per_μm_eV": 2.65, "direct_absorption_at_589_nm_per_μm": 4.6, "efficiency_of_an_ideal_solar_cell_0.5_μm_thick_by_direct_absorption_percent": 28.2}, "structure": {"cell": {"a": 4.679, "c": 16.557}, "sites": [["Sr", "2a", 0, 0, 0], ["Sr", "2a", 0, 0, 0.3387], ["Ca", "4b", 0, 0.5, 0.1601], ["Sb", "2a", 0, 0, 0.7981], ["As", "2a", 0, 0, 0.5336], ["O", "2a", 0, 0, 0.1564]], "relaxed_in": "r²SCAN+rVV10", "starting_structure": "a calculated one from the Open Quantum Materials Database"}, "ground_state": {"method": "r²SCAN+rVV10", "program": "dft", "energy_above_hull_meV_per_atom": 8, "magnetic_order": "none"}, "notes_on_the_results": {"notes": ["Every transition is moved up by 0.30 eV, which makes the least direct gap 1.62 eV, as in HSE06. The band gap in HSE06 is 1.57 eV, and without phonons nothing is absorbed between the two.", "The transition across r²SCAN+rVV10's least direct gap, at the zone-boundary point k = (0, 0, 1), is allowed: its Kane energy 2|p|²/m is 4.17 eV, as a mean over polarisations (6.3 across c and 0.00 along c). That is summed over the 2 transitions within about 0.03 eV of the lowest.", "Some polarisation reaches 1 per μm at 1.62 eV, and at 2.39 eV all of them do, a spread of 0.77 eV. By axis, it is first reached at 1.62 eV across c and 2.39 eV along c.", "Up to 9 eV, the mean ε₂, smoothed, has peaks of 12 at 3.6 eV and 7.9 at 5.2 eV.", "Light of 589 nm lies above the direct gap, so the index there is the real part of a complex one, which we haven't tested and which can change fast with the wavelength. The mean index rises by 0.2477 from 656 to 486 nm, for an Abbe number of 8.0, which doesn't count, since the crystal absorbs at or near those wavelengths.", "Sunlight (AM1.5G) offers 26.6 mA/cm² above the band gap of 1.57 eV, of which a film 500 nm thick on a mirror, with no reflection at its front, absorbs 24.2. With only the radiative loss of a perfect absorber with that gap, a film's efficiency would be 28.2%.", "Spin–orbit coupling, which is left out, narrows the least direct gap by 0.18 eV, and may move the onsets by as much. The absorption at 589 nm could then be much stronger."]}, "run_times": {"this_property": ["HSE06 single point with band energies (7 atoms, 147 k-points, bands at 1 k-point): 28 s on 16 vCPUs (AMD EPYC).", "r²SCAN+rVV10 single point with independent-particle optics, 2 runs (7 atoms, 100 k-points): 24 s (1 k-point for the optics, 32 empty bands) and 2.2 min (54 empty bands) on 4 vCPUs (AMD EPYC).", "Together these used 18 vCPU-minutes."]}}